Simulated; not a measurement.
{"formula": "PrInO3", "space_group": "Pnma", "property": "point defect", "of": {"defect": "interstitial In"}, "method": {"name": "DD-RSH-CAM supercell at one k-point, with the atoms held where r²SCAN left them after a search in PBEsol, and corrected for its size", "program": "VASP 6.6.1, with our DFT code for the band gap and the permittivities, and pydefect 0.10.1 for the correction", "known_error": "This sort of defect wasn't checked systematically, but donors' levels deeper than 0.1 eV were 0.4 eV from measured ones on average, and anion vacancies' 0.2 eV."}, "notes": ["Charges from +3 to +1 were calculated, in a supercell of 80 atoms whose images lie 11.4 Å apart. There, at one mean-value k-point, away from Γ, VASP relaxed eight defect structures with PBEsol, and then, with r²SCAN, the best at each charge that the defect held. A relaxation stops, often at its first step in the second functional, once it is predicted to gain under 4 meV more in the first or 8 meV in the second, and that gain is counted. One that runs out of steps may have up to 50 meV left. The size correction (after Kumagai and Oba) uses a static permittivity of 18 to 22 by axis.", "Only its likeliest places were calculated, so a lower one may have been missed. Only the nearest neighbours are listed, so longer bonds may be left out.", "In our tests on nine oxides of Zn, Cd or main-group metals, DD-RSH-CAM's gap was always wider than the measured one, by 0.7 eV on average. So this gap may be too wide, and levels may lie nearer one edge or both than is given.", "The remaining notes are on the crystal's structure and ground state.", "Pr is calculated as trivalent, with its 4f electrons held in the core, so their moment and levels are left out. Its PAW file is pslibrary's, regenerated with an added f projector that was set by agreement with VASP.", "Pr's filled 4f level can really lie above the anions' bands, and narrow the gap greatly.", "The gap in r²SCAN is usually too narrow, unless a real 4f level lies inside it."], "caution": "Some of these results are doubtful; see the notes after them.", "values": {"host_band_gap_eV": 5.25, "stable_charges": null, "transition_levels": [{"charges": "+3/+1", "above_valence_band_eV": 3.5, "below_conduction_band_eV": 1.75}, {"charges": "+1/0", "above_valence_band_eV": null, "below_conduction_band_eV": null}]}, "structure": {"cell": {"a": 5.958, "b": 8.205, "c": 5.676}, "sites": [["Pr", "4c", 0.0606, 0.25, 0.4812], ["In", "4a", 0, 0, 0], ["O", "4c", 0.4526, 0.25, 0.6182], ["O", "8d", 0.1971, 0.5618, 0.6945]], "relaxed_in": "r²SCAN", "starting_structure": "a calculated one from the Materials Project"}, "ground_state": {"method": "r²SCAN", "program": "our DFT code", "energy_above_hull_meV_per_atom": 0, "magnetic_order_without_4f_moments": "none"}, "notes_on_the_results": {"notes": ["VASP then ran DD-RSH-CAM on three of the defect's structures and on the perfect cell, with the atoms held. Those are the states that were stable in r²SCAN or might become so, and the hybrid hasn't tested any other charge. The valence-band top is the perfect cell's highest level, moved by r²SCAN's step from its k-point to the true top, and the gap of 5.2 eV is DD-RSH-CAM's by our DFT code. The 4f electrons of Pr are held in the core, so any band edge, level or trapping that they would bring is left out. DD-RSH-CAM's share of exact exchange falls from 100% at short range to 23% at long range, which is the inverse of the crystal's electronic permittivity, and is half way between at 0.3 Å.", "The study in r²SCAN has these doubts. No charge more negative than +1 was calculated. The defect may rearrange again to take more carriers, so which of those are stable isn't known. The hybrid ran only on its structures, so a level beside a charge of 0 isn't settled here either.", "As the Fermi level rises through the gap, the defect's charge seems to go from +3 to +1, then 0. (+3/+1) lies 3.50 eV above the valence-band top and 1.75 eV below the conduction-band bottom. It takes more than one electron at once (negative U), and there the charge +2 lies 0.19 eV higher. (+1/0) is shallow: no supercell had that charge, and a hydrogen-like model with a calculated band mass of 0.41 free-electron masses binds it by roughly 0.014 eV. No negative state was found to be stable in the gap.", "Counting from the valence-band top, the study from r²SCAN's energies, in HSE06's gap of 4.2 eV, has (+3/+1) at 2.98 eV; (+1/0) shallow, about 0.014 eV from the conduction-band bottom by a hydrogen-like model. That puts (+3/+1) 1.23 eV below HSE06's conduction-band bottom. Not all of that study's levels are settled.", "At a charge of +3, it has 5 O at 1.99 to 2.25 Å. At a charge of +1, it has 5 O at 2.09 to 2.54 Å, and one In atom has moved 0.9 Å away from it.", "At a charge of +3, DD-RSH-CAM leaves a force of 1.1 eV/Å, net of any in the perfect cell, on an atom, so that state might gain up to some tenths of an eV by relaxing.", "No run was made at a charge of 0, so a deeper state there isn't ruled out. No run was made at a negative charge, since the search stops where PBEsol shows no level of the defect's own for more electrons, so such a state isn't ruled out. No search was made for a distortion that traps its electron on the host's atoms, and one so light is taken to stay free.", "The remaining notes are on the crystal's structure and ground state.", "Learned potentials relaxed some other structures of this formula and put them higher, and DFT didn't calculate them, so one may still be lower."]}, "run_times": {"this_property": ["Our DFT code, r²SCAN DFPT permittivity and Born charges with their ground state (20 atoms, 36 k-points, 144-point k-mesh for the field's response in a reduced basis): 7.0 min on 4 vCPUs (Intel Xeon 6975P-C).", "Our DFT code, RPA@r²SCAN dielectric matrix at one q-point with its ground state (20 atoms, 2 k-points, 1,158 empty bands, 150 eV screening cutoff): 16 s on 16 vCPUs (AMD EPYC).", "Our DFT code, DD-RSH-CAM single point (20 atoms, 24 k-points): 29 s on 16 vCPUs (AMD EPYC).", "Our DFT code, DD-RSH-CAM's screened stand-in single point with band energies (20 atoms, 24 k-points, bands at 2 k-points): 2.5 min on 16 vCPUs (Intel Xeon).", "Our DFT code, r²SCAN single point (20 atoms, 36 k-points): 7 s on 4 vCPUs (AMD EPYC 9R45).", "Our DFT code, HSE06 single point with band energies (20 atoms, 24 k-points, bands at 2 k-points): 57 s on 16 vCPUs (AMD EPYC).", "Our DFT code, r²SCAN single point with band energies (20 atoms, 64 k-points, bands at 4 k-points): 18 s on 4 vCPUs (Intel Xeon 6975P-C).", "Our DFT code, r²SCAN DFPT Γ-point phonons, permittivity and Born charges with their ground state (20 atoms, 36 k-points, 144-point k-mesh for the field's response in a reduced basis): 27 min on 4 vCPUs (Intel Xeon 6975P-C).", "pydefect, finite-size charge corrections, 14 runs: 1 to 3 s each on 4 vCPUs, summing to 28 s.", "Its runs, timed or not, include those on the perfect crystal, and the semilocal search for the defect's structures."]}}